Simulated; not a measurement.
{"formula": "Ba2BiS3", "space_group": "Immm", "property": "orbital make-up of the electronic states", "method": {"name": "r²SCAN+rVV10, with Löwdin's projections of the states", "program": "our DFT code", "known_error": "In our tests on 61 crystals, our DFT code and VASP agreed within 0.05 eV on a centre and 1 point on a share nine times in ten, but another choice of orbitals often changes a share by 10 to 60% of itself, and typically moves a centre by 0.1 eV, or by 0.3 for an early metal's d and 0.7 for a metal's p."}, "notes": ["Our DFT code projects the states on free atoms' orbitals, made orthogonal by Löwdin's method, and our own script averages over energy, so counts and shares are approximate.", "A shell's centre is the mean energy of the middle 80% of its filled states, over all its element's atoms, and its marks are the means around their 10% and 90% points. Its count includes its share of the bonds, so a formally empty shell has one too.", "Energies are from the Fermi level, and states are counted down to −17 eV. A shell may have gaps between its marks, so its centre is a mean and needn't be a level. Weight in a distant band can pull a mark far out, and the centre too.", "Densities of states are of both spins, and are converged to about 5%, except beside narrow peaks and in dips. Those at the Fermi level are averaged over about 0.1 eV, so beside a steep edge they take in its tail.", "The rest of the states lies in shells that aren't named, such as most elements' outer s, or in no orbital, as between the atoms. Most metals' empty p shells aren't projected on, so their neighbours' counts and shares take in part of that weight.", "The empty d shell of Ba is projected on for the shares, and not for the counts.", "The d shell of Ba is wide enough to take in part of the neighbours' states, so its weight at the Fermi level can be too high.", "These states are calculated without spin–orbit coupling, which would split Ba 5p and Bi 6p."], "values": {"filled_shells": {"Ba 5p": {"electrons_per_atom": 6.0, "centre_eV": -13.1, "lower_mark_eV": -13.8, "upper_mark_eV": -12.2}, "Bi 6s": {"electrons_per_atom": 1.9, "centre_eV": -10.45, "lower_mark_eV": -13.9, "upper_mark_eV": -3.8}, "Bi 6p": {"electrons_per_atom": 2.6, "centre_eV": null, "lower_mark_eV": null, "upper_mark_eV": -0.7}, "S 3p": {"electrons_per_atom": 5.2, "centre_eV": -2.41, "lower_mark_eV": -4.5, "upper_mark_eV": -1.3}}, "states_at_the_fermi_level_per_eV_per_atom": 0.087, "mean_states_per_eV_per_atom_in_ranges_from_the_fermi_level": {"−1.5 to 0 eV": 0.4, "−0.3 to 0 eV": 0.097, "0 to 0.3 eV": 0.082, "0 to 1.5 eV": 0.091}, "shares_at_the_fermi_level_percent": {"Bi 6p": 59, "S 3p": 29, "Ba 5d": 8, "Bi 6s": 1, "the rest": 3}, "states_at_the_fermi_level_per_eV_per_atom_of_its_element": {"Ba 5d": 0.021, "Bi 6s": 0.007, "Bi 6p": 0.31, "S 3p": 0.05}}, "structure": {"cell": {"a": 4.042, "b": 5.3, "c": 16.774}, "sites": [["Ba", "4i", 0, 0, 0.3504], ["Bi", "2a", 0, 0, 0], ["S", "2d", 0.5, 0, 0.5], ["S", "4i", 0, 0, 0.1664]], "relaxed_in": "r²SCAN+rVV10", "starting_structure": "a calculated one from the Alexandria database"}, "ground_state": {"method": "r²SCAN+rVV10", "program": "our DFT code", "energy_above_hull_meV_per_atom": 73, "magnetic_order": "none"}, "notes_on_the_results": {"notes": ["Part of Bi 6p lies far down, among the s bands, which pull its lower mark down to −10.9 eV, and can pull its centre too, which comes out at −3.71 eV, so neither is given as a value.", "Within 1.5 eV of the Fermi level the density of states, per eV and atom and averaged over about 0.1 eV, is highest (1.36) at −1.40 eV. It stays above half of that from −2.93 to −1.23 eV, which reaches beyond those 1.5 eV. Within 1.5 eV of the Fermi level it is lowest (0.074) at +0.65 eV."]}, "run_times": {"this_property": ["Our DFT code, r²SCAN+rVV10 single point with density of states, 2 runs (6 atoms, 9×9×9 k-mesh, 17×17×17 k-mesh for the density of states): 32 to 44 s each on 16 vCPUs.", "Of these, the runs added for the analysis of the shells (methods run: r²SCAN+rVV10) used 12 vCPU-minutes.", "Of these, the runs added for the analysis of the Fermi level (methods run: r²SCAN+rVV10) used 8.5 vCPU-minutes.", "A calculation may also rest on runs that weren't added for it."]}}